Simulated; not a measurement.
{"material": "amorphous SiO₂/largely crystalline HfO₂ with an oxide layer of 75% Ge and 25% Mg", "family": "dipole layers between amorphous silica and largely crystalline hafnia", "design": {"dopant": "Mg", "codopant": "Ge", "share": 75}, "added_cations_1e14_per_cm2": {"Ge": 5.44, "Mg": 1.81}, "method": "Learned potentials made this structure. NEP89 quenched the two films, and PET-MAD relaxed them, and then, with every mass set to 25 u, melted the middle of the stack at 5000 K, held it at 3200 K for 4.5 ps, cooled it to 1400 K in 9 ps and then to 100 K, and relaxed it. r²SCAN at 500 eV (PAW, Γ point, dipole correction) then relaxed it for up to 12 steps, towards 0.12 eV/Å. Atoms tagged 0 stayed where the potentials put them, and those tagged 2 moved as one body. The undoped stacks' and crystalline oxides' values were calculated beforehand in the DFT code, with the same PAW files. A threshold shift is the vacuum step of a blank, which is the same stack with a layer of HfO₂, less this stack's.", "check_against_measurements": "This method missed its check: for six elements, differences between mean shifts were 0.32 V off, where 0.25 was allowed and predicting no change gives 0.44. That supports a large change's direction, and not its size. The other quantities are unchecked. No measured shift was compared for Ge.", "limits": "There is no silicon channel, gate metal or fixed charge, and the layer was put at the interface by hand. The potentials have no explicit long-range electrostatics. PET-MAD's energies favour large dipoles more than r²SCAN's do, so it probably exaggerates differences between layers. The slab's free faces can set its gap. The melt's height is fixed by an assumed volume for each oxide, which the added thickness mostly repeats.", "note": "This is one small glass. Its step scatters from glass to glass by 0.6 to 1.2 V, depending on the layer, so only the mean of many is a prediction. A state's shares are as the DFT code divides it among the atoms, and another division would give other shares.", "zero_of_the_shifts": "The blank only adds HfO₂ to HfO₂, which should shift nothing, yet its vacuum step lies 0.26 ± 0.05 V from that of the stack with no layer, for an unknown cause. So the zero of these shifts is unsure by about that much, and those from the blank were mostly more negative than the measured ones. This layer's mean shift is negative from the blank and positive from the stack with no layer, so the calculation doesn't show which way it moves a threshold.", "threshold_shift_of_all_cells_V": {"mean": -0.193, "standard_error": 0.07, "cells": 127, "mean_from_the_stack_with_no_layer": 0.063}, "r2SCAN": {"vacuum_step_hafnia_less_silica_eV": -3.074, "slab_gap_eV": 2.513, "highest_filled_state_shares": {"O": 0.94, "Si": 0.04, "Hf": 0.01, "Mg": 0.01, "Ge": 0.0}, "lowest_empty_state_shares": {"O": 0.43, "Si": 0.0, "Hf": 0.48, "Mg": 0.0, "Ge": 0.08}, "threshold_shift_V": 1.216, "largest_force_left_eV_per_angstrom": 0.091, "dopants": {"Ge": {"effective_coordination_number": 4.03, "oxygen_bond_angstrom": 1.773, "share_of_its_oxygens_on_Si": 0.33, "share_of_its_oxygens_on_Hf": 0.75}, "Mg": {"effective_coordination_number": 3.4, "oxygen_bond_angstrom": 1.976, "share_of_its_oxygens_on_Si": 0.38, "share_of_its_oxygens_on_Hf": 0.75}}, "Si_O_Si_bridges": 39, "oxygens_on_one_Si": 18, "O_O_bonds": 0}, "structure_from_the_learned_potentials": {"cell_angstrom": [10.5, 10.5, 29.0], "elements": "O O Si O Si O O O O O Si Si O O O O O O O Si O O Si O O O O O Si O O O O Si O Si O Si O O Si O O O Si O O O Si O Si Si Si Si Si O O O O O O O O O Si Si Si Si O Si O Si Hf O O O Hf Hf O O O O O O Hf Hf O O O O O O O O O O O O O O O Hf Hf O O Hf Hf O O Hf Hf O O O Hf O O Hf Hf Hf O Hf O O O O O Hf O O Hf Hf O Hf O O O O Hf Hf O O Hf Hf O Mg O O O O Ge O Ge Ge O O O O Mg O O Ge Ge Ge O O", "tags": "0001001101111000001110110011010100000101011001001011111111001111100000001122122121212221211112212222221121111222212211221121211222112111121211121111111111111111111111", "positions_angstrom": [[3.497, 2.172, 6.32], [4.709, 10.22, 8.647], [0.591, 2.062, 8.682], [7.358, 2.557, 9.235], [2.102, 1.363, 6.33], [1.678, 7.81, 5.222], [0.857, 2.083, 10.229], [0.157, 6.147, 10.394], [9.574, 1.588, 8.338], [8.598, 1.075, 10.768], [5.999, 3.424, 9.279], [3.628, 6.917, 16.669], [1.209, 4.155, 11.876], [1.025, 2.388, 5.664], [9.637, 4.157, 6.413], [4.038, 8.484, 5.874], [7.383, 0.137, 8.289], [5.687, 0.768, 6.48], [4.808, 8.314, 10.644], [1.602, 5.52, 11.02], [4.885, 8.365, 13.363], [10.448, 8.305, 8.955], [5.308, 9.157, 11.956], [5.411, 4.021, 10.612], [1.365, 6.654, 7.602], [8.922, 6.267, 8.033], [8.3, 7.398, 10.23], [2.494, 8.38, 9.749], [2.509, 8.99, 5.98], [10.358, 1.993, 12.571], [2.26, 10.498, 5.455], [6.899, 8.956, 11.864], [4.19, 7.248, 8.25], [8.236, 1.189, 9.157], [9.948, 6.637, 5.687], [6.011, 10.142, 7.621], [7.526, 5.428, 5.993], [4.032, 8.671, 9.25], [5.747, 3.474, 6.394], [7.177, 6.234, 12.32], [4.978, 2.168, 6.934], [7.61, 3.946, 14.554], [4.264, 8.114, 15.775], [4.911, 2.234, 8.577], [9.001, 5.64, 6.541], [7.894, 1.448, 13.302], [5.216, 6.1, 6.354], [1.629, 1.094, 7.878], [1.138, 2.542, 11.736], [0.963, 3.523, 8.041], [7.853, 7.644, 11.751], [9.601, 6.942, 9.379], [3.987, 2.234, 14.978], [3.212, 0.458, 12.783], [9.755, 7.439, 13.97], [2.603, 5.217, 9.842], [2.628, 6.41, 12.066], [2.492, 1.752, 12.142], [6.573, 4.87, 8.447], [2.074, 9.091, 7.532], [0.817, 9.9, 17.727], [2.462, 9.532, 12.64], [8.464, 3.684, 11.954], [3.388, 0.854, 14.355], [8.791, 2.032, 12.108], [6.244, 4.941, 6.84], [4.938, 7.596, 6.882], [1.471, 7.997, 8.528], [6.199, 8.6, 7.154], [1.042, 6.544, 6.003], [1.518, 5.007, 5.72], [0.704, 3.779, 6.439], [9.914, 9.121, 19.475], [7.952, 2.506, 19.752], [6.34, 6.469, 21.963], [9.84, 3.946, 21.773], [5.678, 6.292, 18.943], [8.09, 5.354, 22.255], [8.086, 9.233, 23.709], [8.171, 10.129, 20.167], [6.34, 3.945, 21.771], [3.499, 9.915, 17.944], [2.84, 6.468, 21.964], [6.134, 10.455, 15.031], [4.589, 5.355, 22.255], [1.088, 0.106, 22.241], [8.093, 6.794, 23.775], [10.06, 1.672, 18.453], [9.839, 1.226, 21.955], [9.584, 8.578, 15.194], [1.169, 5.047, 20.162], [2.653, 2.005, 18.246], [4.356, 5.182, 20.107], [4.587, 9.234, 23.713], [4.59, 6.793, 23.778], [4.746, 7.887, 19.81], [6.337, 9.197, 21.759], [4.588, 3.98, 23.724], [9.84, 6.471, 21.953], [4.588, 1.538, 23.77], [9.84, 9.2, 21.757], [6.34, 7.944, 23.346], [2.569, 7.839, 13.642], [1.918, 8.954, 15.234], [2.84, 9.195, 21.759], [8.345, 7.696, 16.985], [9.901, 3.339, 19.708], [1.165, 7.891, 19.83], [7.124, 5.031, 19.655], [1.089, 5.354, 22.254], [9.84, 7.942, 23.34], [1.09, 3.98, 23.726], [1.089, 1.538, 23.772], [1.232, 10.393, 20.06], [2.84, 7.943, 23.346], [2.839, 1.221, 21.954], [0.293, 4.319, 15.676], [4.525, 1.045, 18.128], [9.84, 2.687, 23.353], [6.339, 2.687, 23.351], [7.028, 7.848, 15.471], [2.824, 3.8, 19.584], [8.088, 3.98, 23.727], [8.852, 9.535, 17.742], [2.838, 3.944, 21.77], [6.817, 7.893, 18.413], [4.688, 0.147, 12.053], [4.588, 0.105, 22.239], [1.085, 6.793, 23.775], [6.339, 1.221, 21.957], [6.812, 1.88, 14.858], [8.876, 4.262, 16.247], [8.089, 1.538, 23.774], [2.976, 8.848, 19.52], [1.217, 2.536, 20.075], [9.104, 8.067, 12.652], [9.375, 7.272, 19.058], [1.088, 9.233, 23.712], [0.718, 6.345, 18.618], [8.089, 0.108, 22.24], [9.888, 4.574, 18.234], [2.163, 4.697, 17.81], [6.316, 9.422, 19.628], [2.839, 2.687, 23.349], [2.738, 6.09, 15.526], [4.239, 5.484, 10.728], [2.79, 3.279, 15.23], [4.808, 1.936, 16.367], [0.114, 7.246, 16.88], [4.573, 10.474, 20.146], [1.203, 1.112, 18.758], [6.388, 0.358, 18.234], [0.599, 8.863, 16.274], [6.487, 3.419, 19.983], [9.063, 5.956, 14.24], [0.771, 7.135, 13.676], [7.991, 2.402, 16.53], [5.201, 2.734, 14.049], [8.233, 0.994, 17.991], [4.955, 2.776, 19.406], [4.796, 5.962, 17.248], [5.702, 8.792, 14.98], [8.032, 4.911, 13.147], [1.949, 4.542, 16.031], [7.901, 5.745, 16.972], [2.664, 7.351, 17.921]]}, "structure_after_r2SCAN": {"cell_angstrom": [10.5, 10.5, 29.0], "elements": "O O Si O Si O O O O O Si Si O O O O O O O Si O O Si O O O O O Si O O O O Si O Si O Si O O Si O O O Si O O O Si O Si Si Si Si Si O O O O O O O O O Si Si Si Si O Si O Si Hf O O O Hf Hf O O O O O O Hf Hf O O O O O O O O O O O O O O O Hf Hf O O Hf Hf O O Hf Hf O O O Hf O O Hf Hf Hf O Hf O O O O O Hf O O Hf Hf O Hf O O O O Hf Hf O O Hf Hf O Mg O O O O Ge O Ge Ge O O O O Mg O O Ge Ge Ge O O", "tags": "0001001101111000001110110011010100000101011001001011111111001111100000001122122121212221211112212222221121111222212211221121211222112111121211121111111111111111111111", "positions_angstrom": [[3.497, 2.172, 6.32], [4.709, 10.22, 8.647], [0.591, 2.062, 8.682], [7.357, 2.548, 9.303], [2.102, 1.363, 6.33], [1.678, 7.81, 5.222], [0.862, 1.989, 10.226], [0.128, 6.071, 10.367], [9.574, 1.588, 8.338], [8.613, 0.921, 10.732], [5.996, 3.42, 9.28], [3.495, 6.4, 16.561], [1.204, 4.025, 11.841], [1.025, 2.388, 5.664], [9.637, 4.157, 6.413], [4.038, 8.484, 5.874], [7.383, 0.137, 8.289], [5.687, 0.768, 6.48], [4.838, 8.169, 10.574], [1.561, 5.377, 10.932], [4.742, 8.066, 13.294], [10.448, 8.305, 8.955], [5.253, 8.922, 11.95], [5.383, 4.036, 10.598], [1.365, 6.654, 7.602], [8.922, 6.267, 8.033], [8.273, 7.335, 10.22], [2.503, 8.381, 9.744], [2.509, 8.99, 5.98], [10.354, 1.845, 12.573], [2.26, 10.498, 5.455], [6.841, 8.707, 11.995], [4.19, 7.248, 8.25], [8.236, 1.189, 9.157], [9.948, 6.637, 5.687], [6.011, 10.142, 7.621], [7.526, 5.428, 5.993], [4.034, 8.665, 9.224], [5.747, 3.474, 6.394], [7.128, 5.991, 12.263], [4.978, 2.168, 6.934], [7.448, 3.593, 14.473], [4.133, 7.605, 15.666], [4.911, 2.234, 8.577], [9.001, 5.64, 6.541], [7.917, 1.129, 13.251], [5.216, 6.1, 6.354], [1.629, 1.094, 7.878], [1.132, 2.41, 11.737], [0.963, 3.523, 8.041], [7.807, 7.418, 11.746], [9.6, 6.925, 9.37], [3.887, 1.808, 14.949], [3.084, 0.182, 12.742], [9.698, 7.051, 13.926], [2.547, 5.093, 9.742], [2.583, 6.285, 11.955], [2.444, 1.552, 12.175], [6.573, 4.87, 8.447], [2.074, 9.091, 7.532], [0.664, 9.346, 17.699], [2.293, 9.281, 12.571], [8.402, 3.436, 11.934], [3.271, 0.436, 14.34], [8.797, 1.816, 12.09], [6.244, 4.941, 6.84], [4.938, 7.596, 6.882], [1.471, 7.997, 8.528], [6.199, 8.6, 7.154], [1.042, 6.544, 6.003], [1.518, 5.007, 5.72], [0.704, 3.779, 6.439], [9.738, 8.53, 19.403], [7.772, 1.899, 19.651], [6.142, 5.819, 21.863], [9.642, 3.296, 21.673], [5.528, 5.698, 18.84], [7.892, 4.704, 22.155], [7.888, 8.583, 23.609], [7.974, 9.507, 20.091], [6.142, 3.295, 21.672], [3.352, 9.34, 17.836], [2.642, 5.819, 21.865], [6.034, 10.039, 14.962], [4.391, 4.705, 22.155], [0.89, -0.544, 22.141], [7.895, 6.144, 23.675], [9.882, 1.087, 18.348], [9.641, 0.576, 21.855], [9.473, 8.153, 15.172], [0.964, 4.434, 20.06], [2.477, 1.407, 18.174], [4.185, 4.566, 19.996], [4.389, 8.584, 23.613], [4.392, 6.143, 23.678], [4.578, 7.276, 19.697], [6.139, 8.547, 21.66], [4.39, 3.33, 23.624], [9.642, 5.822, 21.853], [4.389, 0.888, 23.67], [9.642, 8.55, 21.658], [6.142, 7.294, 23.246], [2.474, 7.586, 13.547], [1.795, 8.592, 15.208], [2.642, 8.545, 21.659], [8.2, 7.157, 16.884], [9.714, 2.75, 19.592], [1.003, 7.297, 19.737], [6.975, 4.431, 19.601], [0.89, 4.704, 22.154], [9.642, 7.292, 23.24], [0.892, 3.33, 23.626], [0.891, 0.888, 23.672], [1.037, 9.807, 19.995], [2.642, 7.293, 23.246], [2.64, 0.571, 21.854], [0.138, 3.833, 15.564], [4.366, 0.477, 18.024], [9.641, 2.038, 23.253], [6.141, 2.037, 23.252], [6.88, 7.417, 15.396], [2.629, 3.2, 19.473], [7.89, 3.33, 23.628], [8.694, 8.977, 17.681], [2.64, 3.295, 21.67], [6.668, 7.303, 18.331], [4.577, -0.116, 12.052], [4.39, -0.545, 22.14], [0.886, 6.143, 23.676], [6.141, 0.571, 21.857], [6.727, 1.467, 14.731], [8.727, 3.771, 16.162], [7.891, 0.888, 23.674], [2.816, 8.256, 19.402], [1.023, 1.936, 19.98], [9.086, 7.756, 12.639], [9.214, 6.691, 18.953], [0.89, 8.583, 23.612], [0.554, 5.769, 18.519], [7.891, -0.542, 22.14], [9.709, 3.994, 18.127], [1.984, 4.142, 17.721], [6.138, 8.828, 19.515], [2.641, 2.037, 23.25], [2.578, 5.603, 15.449], [4.19, 5.502, 10.552], [2.676, 2.836, 15.158], [4.674, 1.5, 16.346], [-0.004, 6.71, 16.786], [4.379, 9.859, 20.047], [1.018, 0.513, 18.672], [6.223, -0.233, 18.131], [0.477, 8.352, 16.22], [6.315, 2.817, 19.887], [8.944, 5.612, 14.224], [0.715, 6.738, 13.671], [7.862, 1.915, 16.423], [5.088, 2.3, 14.001], [8.066, 0.422, 17.829], [4.784, 2.166, 19.333], [4.65, 5.424, 17.139], [5.564, 8.38, 14.919], [7.899, 4.628, 13.108], [1.788, 4.072, 15.929], [7.719, 5.22, 16.911], [2.524, 6.804, 17.821]]}, "run_times": ["melt and quench of 2 cells with the learned potential PET-MAD, 64 runs (166 atoms): 1,960 to 6,501 s each on 4 vCPUs (AMD EPYC, Intel Xeon).", "r²SCAN relaxation, 128 runs (166 atoms): 92 to 930 s each on 16 vCPUs (AMD EPYC, Intel Xeon).", "HSE06 single point, 4 runs (166 atoms): 463 to 975 s each on 16 vCPUs (AMD EPYC, Intel Xeon)."]}